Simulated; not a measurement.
{"series": "Exchange of hydroxide, oxide or water for HF, to give Sn(IV) with n × fluoride, at a net charge of −2", "what_changes": "the number of ligands, n", "about": "These values are gathered from the members' own records, and the series may have further members that aren't given here. A pair of members is compared in the methods that have both. The methods disagree on it if two put it in opposite orders, each by more than any stated margin, and it's otherwise too close to tell if one is within that margin. Signs are counted likewise. A percentage is null where the mean size is within the margin. Agreement between methods doesn't show that they're right.", "quantities": [{"quantity": "log₁₀ K of exchange, with 12 outer waters", "methods_and_checks": ["Single points in def2-TZVPD and SMD water, with any CCSD(T) in a local approximation (DLPNO) and near its basis limit, on B3LYP-D4's structures and vibrations of the lowest forms that a learned potential proposed, at 25 °C. Any CCSD(T) has ωB97M-V's outer waters. All methods share their arrangements, which scatter by about 6 kJ/mol a solute, so small differences between members may be chance. We found too few measured constants of this sort to check it. As a rough guide, this is the check of our binding constants. Against 553 binding constants that were measured, or follow from measured constants, ωB97M-V's values with 12 outer waters were 2.5 powers of ten off on average (50% of their mean size), with a mean error of +1.8."], "members": [{"member": "n = 1", "note": "[Sn(OH)₆]²⁻ + HF ⇌ [SnF(OH)₅]²⁻ + H₂O.", "ωB97M-V": 7.2, "PBE0-D3(BJ)": 6.4, "r²SCAN-D4": 5.7, "CCSD(T)": 6.8}, {"member": "n = 2", "note": "[SnF(OH)₅]²⁻ + HF ⇌ [SnF₂(OH)₄]²⁻ + H₂O.", "ωB97M-V": 6.8, "PBE0-D3(BJ)": 5.4, "r²SCAN-D4": 5.0, "CCSD(T)": 6.4}, {"member": "n = 3", "note": "[SnF₂(OH)₄]²⁻ + HF ⇌ [SnF₃(OH)₃]²⁻ + H₂O.", "ωB97M-V": 5.7, "PBE0-D3(BJ)": 5.3, "r²SCAN-D4": 4.6, "CCSD(T)": 5.4}, {"member": "n = 4", "note": "[SnF₃(OH)₃]²⁻ + HF ⇌ [SnF₄(OH)₂]²⁻ + H₂O.", "ωB97M-V": 5.7, "PBE0-D3(BJ)": 5.2, "r²SCAN-D4": 4.6, "CCSD(T)": 5.5}, {"member": "n = 5", "note": "[SnF₄(OH)₂]²⁻ + HF ⇌ [SnF₅(OH)]²⁻ + H₂O.", "ωB97M-V": 5.4, "PBE0-D3(BJ)": 4.6, "r²SCAN-D4": 3.8, "CCSD(T)": 5.2}, {"member": "n = 6", "note": "[SnF₅(OH)]²⁻ + HF ⇌ [SnF₆]²⁻ + H₂O.", "ωB97M-V": 2.9, "PBE0-D3(BJ)": 1.9, "r²SCAN-D4": 1.4, "CCSD(T)": 2.8}], "agreement": {"margin": 0.5, "all methods": {"on_each_member's_sign": {"agree": 6, "disagree": 0}, "on_each_pair's_order": {"agree": 9, "disagree": 0, "too_close_to_tell": 6}}, "PBE0-D3(BJ) against ωB97M-V": {"on_each_member's_sign": {"agree": 6, "disagree": 0}, "on_each_pair's_order": {"agree": 9, "disagree": 0, "too_close_to_tell": 6}, "mean_difference": -0.817, "mean_absolute_difference_as_percent_of_the_mean_size": 14.5, "mean_absolute_difference_in_changes_between_members_as_percent_of_their_mean_size": 25.3}, "r²SCAN-D4 against ωB97M-V": {"on_each_member's_sign": {"agree": 6, "disagree": 0}, "on_each_pair's_order": {"agree": 9, "disagree": 0, "too_close_to_tell": 6}, "mean_difference": -1.43, "mean_absolute_difference_as_percent_of_the_mean_size": 25.5, "mean_absolute_difference_in_changes_between_members_as_percent_of_their_mean_size": 19.5}, "CCSD(T) against ωB97M-V": {"on_each_member's_sign": {"agree": 6, "disagree": 0}, "on_each_pair's_order": {"agree": 11, "disagree": 0, "too_close_to_tell": 4}, "mean_difference": -0.267, "mean_absolute_difference_as_percent_of_the_mean_size": 4.7, "mean_absolute_difference_in_changes_between_members_as_percent_of_their_mean_size": 8.6}}}, {"quantity": "log₁₀ K of exchange, with no outer waters", "methods_and_checks": ["Single points in def2-TZVPD and SMD water, with any CCSD(T) in a local approximation (DLPNO) and near its basis limit, on B3LYP-D4's structures and vibrations of the lowest forms that a learned potential proposed, at 25 °C. Each species' form was chosen by ωB97M-V, allowing for outer waters, and so needn't be its lowest without them, or in another method. We found too few measured constants of this sort to check it. As a rough guide, this is the check of our binding constants. Against 553 binding constants that were measured, or follow from measured constants, ωB97M-V's values with no outer waters were 9.3 powers of ten off on average (185% of their mean size), with a mean error of +9.3."], "members": [{"member": "n = 1", "note": "[Sn(OH)₆]²⁻ + HF ⇌ [SnF(OH)₅]²⁻ + H₂O.", "ωB97M-V": 11.2, "PBE0-D3(BJ)": 11.1, "r²SCAN-D4": 11.5, "LC-ωPBE-D3(BJ)": 11.7, "CCSD(T)": 10.7}, {"member": "n = 2", "note": "[SnF(OH)₅]²⁻ + HF ⇌ [SnF₂(OH)₄]²⁻ + H₂O.", "ωB97M-V": 10.6, "PBE0-D3(BJ)": 10.5, "r²SCAN-D4": 10.9, "LC-ωPBE-D3(BJ)": 11.0, "CCSD(T)": 10.2}, {"member": "n = 3", "note": "[SnF₂(OH)₄]²⁻ + HF ⇌ [SnF₃(OH)₃]²⁻ + H₂O.", "ωB97M-V": 10.1, "PBE0-D3(BJ)": 10.0, "r²SCAN-D4": 10.5, "LC-ωPBE-D3(BJ)": 10.6, "CCSD(T)": 9.8}, {"member": "n = 4", "note": "[SnF₃(OH)₃]²⁻ + HF ⇌ [SnF₄(OH)₂]²⁻ + H₂O.", "ωB97M-V": 9.4, "PBE0-D3(BJ)": 9.3, "r²SCAN-D4": 9.7, "LC-ωPBE-D3(BJ)": 9.8, "CCSD(T)": 9.1}, {"member": "n = 5", "note": "[SnF₄(OH)₂]²⁻ + HF ⇌ [SnF₅(OH)]²⁻ + H₂O.", "ωB97M-V": 8.8, "PBE0-D3(BJ)": 8.7, "r²SCAN-D4": 9.2, "LC-ωPBE-D3(BJ)": 9.2, "CCSD(T)": 8.6}, {"member": "n = 6", "note": "[SnF₅(OH)]²⁻ + HF ⇌ [SnF₆]²⁻ + H₂O.", "ωB97M-V": 7.7, "PBE0-D3(BJ)": 7.7, "r²SCAN-D4": 8.1, "LC-ωPBE-D3(BJ)": 8.1, "CCSD(T)": 7.6}], "agreement": {"margin": 0.5, "all methods": {"on_each_member's_sign": {"agree": 6, "disagree": 0}, "on_each_pair's_order": {"agree": 12, "disagree": 0, "too_close_to_tell": 3}}, "PBE0-D3(BJ) against ωB97M-V": {"on_each_member's_sign": {"agree": 6, "disagree": 0}, "on_each_pair's_order": {"agree": 14, "disagree": 0, "too_close_to_tell": 1}, "mean_difference": -0.0833, "mean_absolute_difference_as_percent_of_the_mean_size": 0.9, "mean_absolute_difference_in_changes_between_members_as_percent_of_their_mean_size": 2.1}, "r²SCAN-D4 against ωB97M-V": {"on_each_member's_sign": {"agree": 6, "disagree": 0}, "on_each_pair's_order": {"agree": 13, "disagree": 0, "too_close_to_tell": 2}, "mean_difference": 0.35, "mean_absolute_difference_as_percent_of_the_mean_size": 3.6, "mean_absolute_difference_in_changes_between_members_as_percent_of_their_mean_size": 3.8}, "LC-ωPBE-D3(BJ) against ωB97M-V": {"on_each_member's_sign": {"agree": 6, "disagree": 0}, "on_each_pair's_order": {"agree": 14, "disagree": 0, "too_close_to_tell": 1}, "mean_difference": 0.433, "mean_absolute_difference_as_percent_of_the_mean_size": 4.5, "mean_absolute_difference_in_changes_between_members_as_percent_of_their_mean_size": 3.4}, "CCSD(T) against ωB97M-V": {"on_each_member's_sign": {"agree": 6, "disagree": 0}, "on_each_pair's_order": {"agree": 12, "disagree": 0, "too_close_to_tell": 3}, "mean_difference": -0.3, "mean_absolute_difference_as_percent_of_the_mean_size": 3.1, "mean_absolute_difference_in_changes_between_members_as_percent_of_their_mean_size": 11.0}}}, {"quantity": "the product's shortest bond from the centre to that ligand, in Å", "methods_and_checks": ["B3LYP-D4 in C-PCM water, with no outer waters. Each species' form was chosen by ωB97M-V, allowing for outer waters, and so needn't be its lowest without them, or in another method."], "members": [{"member": "n = 1", "note": "In [SnF(OH)₅]²⁻.", "B3LYP-D4": 2.076}, {"member": "n = 2", "note": "In [SnF₂(OH)₄]²⁻.", "B3LYP-D4": 2.06}, {"member": "n = 3", "note": "In [SnF₃(OH)₃]²⁻.", "B3LYP-D4": 2.049}, {"member": "n = 4", "note": "In [SnF₄(OH)₂]²⁻.", "B3LYP-D4": 2.032}, {"member": "n = 5", "note": "In [SnF₅(OH)]²⁻.", "B3LYP-D4": 2.016}, {"member": "n = 6", "note": "In [SnF₆]²⁻.", "B3LYP-D4": 2.006}]}]}